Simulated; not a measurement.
{"formula": "Eu4Cd2TlPb", "space_group": "P4/mmm", "property": "electric field gradients and quadrupole couplings", "method": {"name": "r²SCAN", "program": "dft", "known_error": "In our tests on 74 crystals, none a known magnet or with a U, 83 quadrupole couplings lay typically 10% from the measured ones, but small ones can be far off, and in four salts with nearly degenerate d orbitals Fe's Mössbauer splittings were mostly 1.6 to 3 times too large."}, "notes": ["The gradients are for atoms at rest. Vzz is the tensor's principal value of largest size. A coupling is the size of eQVzz/h, for the isotope's tabulated quadrupole moment Q (Stone, IAEA, INDC(NDS)-0833, 2021). A site's number counts its element's sites in the structure's order.", "Spin–orbit coupling is left out, which can move the gradients at and beside Eu, Tl and Pb. In our tests it moved some heavy elements' by next to nothing, and Bi's in Bi₂Se₃ by over half.", "We haven't compared a gradient at Eu with measurement, so the known error doesn't cover it.", "We haven't compared a gradient at Tl and Pb with measurement, so the known error doesn't cover it.", "The gradients are those of the magnetic state, whose order, uneven filling of the orbitals or slight distortion can give a site a gradient or an asymmetry that the structure's symmetry forbids. Where it makes a site's atoms differ, the largest is given. An NQR line leaves out the hyperfine field of that order, which would split it.", "The remaining notes are on the crystal's structure and ground state.", "r²SCAN puts Eu's filled 4f levels too high, which narrows the gap of a compound of divalent Eu or closes it, and its volume can be 5% too small.", "r²SCAN can choose the wrong magnetic order in a metal."], "caution": "Some of these results are doubtful; see the notes after them.", "values": {"sites": {"Eu": {"Vzz_1e21_V_per_m2": 1.52, "asymmetry": 0.41, "Vzz_axis": "at right angles to c", "isotope": "151Eu", "quadrupole_coupling_size_MHz": 33.1, "highest_NQR_line_MHz": 9.64}, "Cd1": {"Vzz_1e21_V_per_m2": -3.72, "asymmetry": 0.09}, "Cd2": {"Vzz_1e21_V_per_m2": 3.91, "asymmetry": 0.08}, "Tl": {"Vzz_1e21_V_per_m2": -7.5, "asymmetry": 0.97}, "Pb": {"Vzz_1e21_V_per_m2": 1.44, "asymmetry": 0.32}}}, "structure": {"cell": {"a": 5.575, "c": 7.9}, "sites": [["Eu", "4i", 0, 0.5, 0.2522], ["Cd", "1a", 0, 0, 0], ["Cd", "1d", 0.5, 0.5, 0.5], ["Tl", "1b", 0, 0, 0.5], ["Pb", "1c", 0.5, 0.5, 0]], "relaxed_in": "r²SCAN", "starting_structure": "a calculated one from the Open Quantum Materials Database"}, "ground_state": {"method": "r²SCAN", "program": "dft", "energy_above_hull_meV_per_atom": 0, "magnetic_order": "antiferromagnetic"}, "notes_on_the_results": {"notes": ["At Cd1, Cd2, Tl and Pb, a coarser mesh of k-points may change the gradient by up to a quarter, or by 0.04 × 10²¹ V/m² where it is small.", "Where the asymmetry is near 1, Vzz's sign and axis say little.", "The remaining notes are on the crystal's structure and ground state.", "In its magnetic order, a distortion strains the crystal by up to 0.3%, which is averaged out in the structure that is given.", "Spin–orbit coupling takes the ground state's density of states at the Fermi level from 0.57 to 0.77 per eV per atom. So large a change may come from a sharp peak, and is then unreliable."]}, "run_times": {"this_property": ["r²SCAN single point with electric field gradients, 2 runs (16 atoms, spin-polarised): 31 s (200 k-points) and 50 s (392 k-points) on 16 vCPUs (AMD EPYC)."]}}